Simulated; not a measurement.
{"formula": "GaSb", "space_group": "F-43m", "property": "the optical frequencies, with the atoms that move in each", "method": {"name": "lattice dynamics at Γ, starting from the crystal as relaxed in B3LYP", "program": "our DFT code", "run_in": "B3LYP", "as_run": ["Our DFT code calculated the vibrations at Γ by perturbation theory in B3LYP, for the relaxed crystal."], "in_general": "The harmonic frequencies at the zone centre of the primitive cell are calculated in the ground state's own method and magnetic order, for a metal or an insulator. They leave out the longitudinal shift, anharmonicity and the rest of the zone, so they can't show that a crystal is stable. Against 15 or more crystals' measurements, r²SCAN's and HSE06's highest frequency was typically 2 or 3% off, more if soft. Our DFT code gives the force constants, or VASP the forces on displaced atoms, from which our own scripts take them. The scripts impose the crystal's symmetry and the acoustic sum rule, and find the modes."}, "notes": ["Our DFT code calculated the vibrations at Γ by perturbation theory in B3LYP, for the relaxed crystal."], "structure": {"cell": {"a": 6.243}, "sites": [["Ga", "4a", 0, 0, 0], ["Sb", "4c", 0.25, 0.25, 0.25]], "relaxed_in": "B3LYP", "starting_structure": "a calculated one from the Materials Project"}, "values": {"lowest_optical_vibration_at_Γ_in_cm⁻¹": 213, "highest_vibration_at_Γ_without_the_longitudinal_shift_in_cm⁻¹": 213}, "notes_on_the_results": {"notes": ["Optical vibrations at Γ in cm⁻¹: 213 (×3). Its kinetic energy is 64% Ga and 36% Sb.", "Each element's frequency in cm⁻¹, if one of its atoms moved in every primitive cell, all in step, with the other atoms held, as a root mean square over sites and directions: Ga 170 and Sb 129. The root mean square of all the frequencies at Γ, with the three acoustic ones as zero, is 151 cm⁻¹."]}, "run_times": {"this_calculation": ["Our DFT code, B3LYP DFPT Γ-point phonons with their ground state (2 atoms, 9×9×9 k-mesh): 1.9 min on 32 vCPUs (AMD EPYC)."]}}